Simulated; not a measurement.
{"property": "local vibrational modes of a defect", "host": "germanium", "formula": "Ge", "defect": "a vacancy of Ge paired with an interstitial H", "symbol": "v_Ge–H_i", "charge": "-3", "space_group_of_the_host": "Fd-3m", "series": ["Local modes of an interstitial H paired with another defect, in germanium", "Local modes of v_Ge–H_i in germanium, by charge", "Local modes of v_Ge–H_i(-3) across hosts"], "method": "Every value is calculated by DFT, and not measured, in the plane-wave PAW program VASP 6.6.1, and is in the meta-GGA r²SCAN unless it's under another method's name. The cell has 64 sites, on the measured lattice (at 298 K, doi:10.1107/S0021889875010965), with a shifted 2×2×2 k-mesh, a cutoff of 500 eV and the PAW files Ge_d and H_GW. Its charge has a uniform background, and its forces no correction for that. Each run began with a rough one in PBEsol, from neutral atoms, whose mismatch in charge can set off a BRMIX warning there. The form and spin that it starts from were the lowest at this charge in HSE06, in a search of many sites, shapes and spins in our DFT code, on an earlier build, in which this charge is stable for some Fermi levels. That leaves out states whose carrier spreads into the host's bands. Such a search misses a lower form in about 4% of cases. r²SCAN relaxed that start, and moved the light atom (H#1) by ±0.02 Å along three axes. The other force constants began as the perfect supercell's in r²SCAN, with guessed springs for new bonds. Those that a local mode needs were then calculated, by further moves along it, until at least 95% of it lay along calculated moves. That analysis is by our own code. To compare methods, r²SCAN, the screened hybrid HSE06 and the GGAs PBEsol and RPBE were each set to relax the defect in a cell of 64 sites with one k-point, and to move it there along the highest of those modes, up to three (only the highest of a degenerate set), allowing for a small change in their shape. All keep that one lattice. Each method's own would change its values. A stretch's anharmonic levels solve Schrödinger's equation on r²SCAN's curve along that mode alone. That leaves out its coupling to bends, rotation and the neighbours' own motion, which matters most for H between two atoms or in a strong hydrogen bond. There is no dispersion term, spin–orbit coupling, temperature or zero-point expansion of the lattice.", "lab_check": "For modes of H, r²SCAN passed a check against 43 measured lines, mostly stretches, in Si, Ge, III–V and II–VI compounds and oxides. Taking the anharmonic fundamental where one is given, it was 3.3% off on average and 12% at worst, and its changes between defects in one host were 15% off, with the right sign in all 61 that were over 3%. Ten of those stretches have only a harmonic value, which was 5% too high on average. With the same anharmonic shifts, HSE06 was about 4% off (mostly too high), PBEsol 6% (mostly too low) and RPBE 3%. Over both H and heavier atoms, 45 isotope shifts were 4.6% off. Most of the measured lines were read in abstracts, reviews and tables, and no mode in a gap of the host's bands was among them.", "known_error": "No larger cell was tried in this host. In silicon, a cell of this size with this k-mesh mostly gave wavenumbers up to 3% lower than one of 216 sites, and another structure for H beside Pt or Ag. Harder PAW files at 950 eV changed 115 defects' modes by 0.5% on average and 7% at most. Moving every atom changed three defects' by at most 0.2%. A mode near a band's edge can count as local in one cell and not in another, and one can be missed if it's weakly localised, above all in a gap, or if it lies mostly on a displaced neighbour. Under 1,000 cm⁻¹ HSE06's values, which come from its forces, are now and then rough. ", "definitions": "A local mode here lies outside the perfect crystal's phonon bands (over 1% above their top, or in a gap and 2.5% clear of them), and has at least 30% of its kinetic energy on the light atoms and their neighbours. The defect's other atoms may have modes of their own, which are given apart, and only where they were calculated and lie over 2% above the bands. The point group is that of the atoms within about 3 Å of the defect, to 0.05 Å. Modes that it makes degenerate are given as one, at their mean, since the cell's shape and its k-points can split them, and can lower the point group too. Wavenumbers are harmonic unless they're called anharmonic, and are for each element's commonest isotope. Whether a mode shows in infrared absorption or Raman scattering isn't calculated. A light atom's force constants and own wavenumbers are with every other atom held, along its three principal axes, and aren't lines of a spectrum. Its quartiles are those of the wavenumbers among which its kinetic energy along that axis is shared once all atoms move. Inside the host's bands these are rough, since they rest mostly on the perfect crystal's force constants, and are no sharp lines. A small v is a vacancy.", "notes": ["In the search this charge was stable over less than 0.15 eV of Fermi levels in HSE06 and not stable in r²SCAN, so it may not occur in equilibrium.", "A light atom's bond is 0.6% off that of the search, whose cell had 216 sites, so this cell may be too small for it."], "structure_in_r²SCAN": {"shape": "One H lies between the sites, with 1 Ge at 1.54 Å. A 4-fold site of Ge is empty, 1.07 Å from the H.", "point_group": "C3v", "atoms_Å": {"H#1": "0.000 0.000 0.000", "Ge#2": "0.891 0.890 0.883"}, "largest_force_left_eV/Å": 0.009}, "electrons_in_r²SCAN": {"net_spin_μB": 0, "least_gap_within_one_spin_at_the_k_point_eV": 0.42, "energies_of_other_net_spins_above_it_unrelaxed_with_64_sites_and_one_k_point_eV": {"2 μB": 0.54}}, "top_of_the_host's_phonon_bands_in_r²SCAN": "297 cm⁻¹, from the force constants of a perfect cell of 216 sites.", "local_modes": [{"r²SCAN_wavenumber_cm⁻¹": 2017, "degeneracy": 1, "lies": "579% above the host's phonon bands", "motion": "It mainly stretches Ge#2–H#1.", "shares_of_its_kinetic_energy": {"H#1": 0.99}, "moves_for_a_longest_of_1": {"H#1": "-0.58 -0.58 -0.58"}, "changes_of_bonds_with_those_moves": {"H#1–Ge#2": 1.01}, "direction_of_H#1's_move": "0° from a ⟨111⟩ direction", "isotopes_in_r²SCAN": [{"change": "D in place of H at H#1", "wavenumber_cm⁻¹": 1435, "shift_cm⁻¹": -581.2, "ratio_of_H's_to_D's": 1.405}], "anharmonic_in_r²SCAN": {"fundamental_cm⁻¹": 1906, "change_from_the_harmonic_%": -5.5, "first_overtone_cm⁻¹": 3696, "fundamental_with_D_cm⁻¹": 1380, "ratio_of_H's_to_D's": 1.381, "change_in_Ge#2–H#1_in_Å_and_energy_in_eV": ["-0.330 1.406", "-0.165 0.264", "0.000 0.000", "0.165 0.154", "0.330 0.467", "0.495 0.798", "0.660 1.076"]}, "by_method_with_64_sites_and_one_k_point_cm⁻¹": {"r²SCAN": 1923, "HSE06": 1980, "PBEsol": 1782, "RPBE": 1855}, "methods'_range_as_%_of_their_mean": 10.5}, {"r²SCAN_wavenumber_cm⁻¹": 449, "degeneracy": 2, "split_in_this_cell_into_cm⁻¹": [453, 446], "lies": "51% above the host's phonon bands", "motion": "H#1 moves across its bond to Ge#2: a bend, or wag.", "shares_of_its_kinetic_energy": {"H#1": 0.94, "Ge#2": 0.02}, "isotopes_in_r²SCAN": [{"change": "D in place of H at H#1", "wavenumber_cm⁻¹": 331, "shift_cm⁻¹": -118.4, "ratio_of_H's_to_D's": 1.358}], "note": "In a cell of 64 sites with one k-point it changed its shape, or by over 6%, so its value is less sure, and the methods aren't compared on it."}], "light_atoms_in_r²SCAN": [{"atom": "H#1", "neighbours_Å": {"Ge#2": 1.538}, "principal_axes": [{"axis": "-0.58 -0.58 -0.58", "force_constant_eV/Å²": 14.9, "own_wavenumber_cm⁻¹": 2004, "quartiles_cm⁻¹": [2020, 2020, 2020]}, {"axis": "-0.67 0.74 -0.07", "force_constant_eV/Å²": 0.73, "own_wavenumber_cm⁻¹": 443, "quartiles_cm⁻¹": [450, 450, 450]}, {"axis": "-0.47 -0.34 0.81", "force_constant_eV/Å²": 0.7, "own_wavenumber_cm⁻¹": 436, "quartiles_cm⁻¹": [450, 450, 450]}], "harmonic_zero_point_energy_saved_by_D_meV": 52}], "bonds_by_method_with_64_sites_and_one_k_point_Å": {"H#1–Ge#2": {"r²SCAN": 1.548, "HSE06": 1.545, "PBEsol": 1.574, "RPBE": 1.562}}, "host_crystal": {"primitive_cell_Å": ["0.0000 2.8289 -2.8289", "-2.8285 -2.8288 0.0000", "0.0000 2.8289 2.8289"], "supercell_matrices": {"64 sites": [[2, 4, 2], [2, 0, 2], [2, 0, -2]]}}, "run_times": ["r²SCAN relaxation, force constants and local modes, in VASP, in the small cell, on a 2×2×2 k-mesh (64 atoms): 4,186 s on 32 vCPUs (Intel Xeon).", "r²SCAN relaxation and displacements, in VASP, in the small cell (64 atoms): 1,104 s on 16 vCPUs (AMD EPYC).", "HSE06 relaxation and displacements, in VASP, in the small cell (64 atoms): 2,727 s on 32 vCPUs (Intel Xeon).", "PBEsol relaxation and displacements, in VASP, in the small cell (64 atoms): 653 s on 16 vCPUs (AMD EPYC).", "RPBE relaxation and displacements, in VASP, in the small cell (64 atoms): 735 s on 16 vCPUs (Intel Xeon).", "r²SCAN single point at another spin, in VASP, in the small cell (64 atoms): 170 s on 32 vCPUs (Intel Xeon)."]}